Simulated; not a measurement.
{"material": "amorphous SiO₂/largely crystalline HfO₂ with an oxide layer of 50% U and 50% Zr", "family": "dipole layers between amorphous silica and largely crystalline hafnia", "design": {"dopant": "U", "codopant": "Zr", "share": 50}, "added_cations_1e14_per_cm2": {"U": 3.63, "Zr": 3.63}, "method": "Learned potentials made this structure. NEP89 quenched the two films, and PET-MAD relaxed them, and then, with every mass set to 25 u, melted the middle of the stack at 5000 K, held it at 3200 K for 4.5 ps, cooled it to 1400 K in 9 ps and then to 100 K, and relaxed it. r²SCAN at 500 eV (PAW, Γ point, dipole correction) then relaxed it for up to 12 steps, towards 0.12 eV/Å. Atoms tagged 0 stayed where the potentials put them, and those tagged 2 moved as one body. The undoped stacks' and crystalline oxides' values were calculated beforehand in the DFT code, with the same PAW files. A threshold shift is the vacuum step of a blank, which is the same stack with a layer of HfO₂, less this stack's.", "check_against_measurements": "This method missed its check: for six elements, differences between mean shifts were 0.32 V off, where 0.25 was allowed and predicting no change gives 0.44. That supports a large change's direction, and not its size. The other quantities are unchecked. No measured shift was compared for U. No measured shift was compared for Zr.", "limits": "There is no silicon channel, gate metal or fixed charge, and the layer was put at the interface by hand. The potentials have no explicit long-range electrostatics. PET-MAD's energies favour large dipoles more than r²SCAN's do, so it probably exaggerates differences between layers. The slab's free faces can set its gap. The melt's height is fixed by an assumed volume for each oxide, which the added thickness mostly repeats.", "note": "This is one small glass. Its step scatters from glass to glass by 0.6 to 1.2 V, depending on the layer, so only the mean of many is a prediction. A state's shares are as the DFT code divides it among the atoms, and another division would give other shares.", "zero_of_the_shifts": "The blank only adds HfO₂ to HfO₂, which should shift nothing, yet its vacuum step lies 0.26 ± 0.05 V from that of the stack with no layer, for an unknown cause. So the zero of these shifts is unsure by about that much, and those from the blank were mostly more negative than the measured ones. This layer's mean shift is negative from the blank and positive from the stack with no layer, so the calculation doesn't show which way it moves a threshold.", "threshold_shift_of_all_cells_V": {"mean": -0.184, "standard_error": 0.067, "cells": 123, "mean_from_the_stack_with_no_layer": 0.084}, "r2SCAN": {"vacuum_step_hafnia_less_silica_eV": -1.996, "slab_gap_eV": 1.808, "highest_filled_state_shares": {"O": 0.7, "Si": 0.01, "Hf": 0.01, "U": 0.27, "Zr": 0.01}, "lowest_empty_state_shares": {"O": 0.13, "Si": 0.0, "Hf": 0.01, "U": 0.85, "Zr": 0.0}, "threshold_shift_V": 0.321, "largest_force_left_eV_per_angstrom": 0.075, "dopants": {"U": {"effective_coordination_number": 5.07, "oxygen_bond_angstrom": 2.055, "share_of_its_oxygens_on_Si": 0.14, "share_of_its_oxygens_on_Hf": 0.5}, "Zr": {"effective_coordination_number": 5.74, "oxygen_bond_angstrom": 2.103, "share_of_its_oxygens_on_Si": 0.22, "share_of_its_oxygens_on_Hf": 0.48}}, "Si_O_Si_bridges": 43, "oxygens_on_one_Si": 10, "O_O_bonds": 0}, "structure_from_the_learned_potentials": {"cell_angstrom": [10.5, 10.5, 30.0], "elements": "O O O Si O O O Si Si Si O O O O Si O O O O O O O O O O Si Si O O O Si Si O Si O O Si O O O Si Si Si O Si O O Si O O O O O O O O Si O Si O O Si Si O Si O Si Si O Si O O O Hf O O Hf O O Hf O O O Hf O O Hf Hf Hf O O Hf Hf O O O Hf Hf O O O O O O O Hf O Hf Hf Hf O O O O O O O Hf O O Hf O O Hf O Hf O O O Hf Hf O Hf O O O O O O O O Hf Hf O O O O O O O O O U Zr O O U Zr U Zr O O U O Zr O O O O O O O", "tags": "1001110110101101100000101001101011100010000010100111001000101100001101112212211111121222211122112122221221111212122211112211211111112121122221211111111111111111111111111111", "positions_angstrom": [[8.201, 9.968, 11.974], [8.244, 7.063, 5.207], [1.873, 1.411, 7.026], [2.613, 5.077, 11.118], [6.987, 6.05, 17.086], [2.157, 6.368, 10.276], [1.326, 9.439, 7.296], [7.604, 6.418, 11.17], [10.043, 2.51, 9.713], [7.905, 9.722, 8.503], [5.517, 10.242, 11.882], [9.821, 8.393, 6.485], [6.83, 7.856, 11.179], [1.68, 4.386, 12.229], [4.308, 3.884, 6.416], [0.349, 10.261, 11.406], [5.192, 3.422, 10.615], [9.495, 9.501, 8.832], [7.973, 9.884, 5.292], [5.726, 4.216, 5.692], [7.394, 2.097, 5.56], [3.8, 10.243, 7.521], [9.683, 1.198, 13.232], [7.485, 3.846, 7.609], [7.786, 6.014, 9.565], [7.238, 3.66, 5.996], [0.405, 1.994, 6.776], [1.037, 1.926, 10.236], [8.825, 6.5, 12.254], [1.698, 5.361, 7.762], [4.406, 9.379, 15.137], [2.68, 9.256, 8.143], [2.75, 3.947, 9.991], [1.653, 0.454, 10.702], [9.051, 1.626, 10.666], [7.784, 0.582, 7.622], [1.443, 4.853, 6.232], [3.001, 4.612, 5.721], [5.245, 4.019, 13.466], [8.394, 4.509, 5.217], [8.338, 4.94, 8.467], [3.43, 1.327, 7.416], [1.965, 6.646, 8.702], [0.536, 7.417, 8.758], [6.818, 9.475, 11.269], [4.382, 4.26, 8.02], [9.374, 4.019, 9.51], [0.031, 8.687, 7.888], [7.431, 8.528, 7.464], [2.243, 9.891, 9.595], [0.835, 2.302, 21.052], [3.816, 9.496, 13.648], [0.649, 3.451, 6.139], [0.347, 5.81, 5.428], [6.907, 9.924, 9.714], [4.195, 2.248, 6.328], [9.213, 5.822, 5.744], [9.158, 5.789, 7.37], [5.312, 4.466, 11.903], [9.852, 1.128, 5.896], [5.934, 7.129, 13.483], [1.22, 4.516, 13.773], [8.248, 0.815, 6.068], [3.086, 7.684, 8.083], [8.273, 8.459, 6.049], [10.147, 2.132, 8.171], [4.166, 0.26, 12.676], [4.113, 3.386, 9.385], [3.798, 1.894, 8.888], [9.442, 0.494, 11.797], [2.917, 0.624, 11.706], [6.712, 5.195, 11.725], [9.142, 1.058, 22.517], [5.218, 9.894, 23.218], [4.941, 4.915, 15.92], [3.944, 2.752, 24.415], [5.417, 6.215, 22.905], [5.393, 9.642, 21.05], [9.413, 7.966, 22.183], [2.978, 4.858, 20.414], [2.019, 6.405, 21.4], [6.504, 3.806, 18.446], [4.082, 4.627, 18.668], [2.837, 7.777, 24.162], [0.06, 0.071, 16.652], [1.05, 4.428, 22.722], [5.311, 2.682, 22.875], [7.771, 1.015, 24.053], [0.38, 6.424, 22.705], [10.394, 8.037, 15.373], [7.939, 9.408, 20.375], [6.942, 0.587, 20.307], [2.597, 4.431, 24.024], [3.398, 9.732, 24.61], [8.844, 3.843, 22.116], [7.125, 7.029, 21.89], [10.479, 2.626, 22.982], [10.461, 2.677, 19.268], [6.017, 8.163, 23.707], [6.866, 6.002, 24.402], [3.804, 4.335, 22.379], [6.332, 4.4, 22.498], [5.992, 2.555, 20.705], [8.731, 9.536, 24.015], [1.143, 8.372, 23.252], [5.722, 5.786, 18.668], [2.273, 6.228, 16.691], [1.501, 4.436, 16.964], [7.614, 3.757, 20.338], [7.992, 7.636, 23.576], [4.936, 7.734, 18.499], [9.14, 2.685, 24.535], [0.105, 9.533, 20.54], [1.466, 2.761, 24.587], [1.568, 6.186, 24.466], [1.121, 0.769, 23.047], [2.635, 9.349, 20.513], [8.427, 7.487, 20.339], [3.263, 9.807, 16.241], [1.641, 8.946, 17.987], [10.229, 9.865, 22.454], [3.871, 7.805, 22.504], [9.607, 7.826, 18.542], [4.664, 2.565, 18.43], [6.155, 0.072, 24.793], [4.218, 8.155, 20.456], [3.015, 2.735, 16.994], [6.208, 0.994, 18.495], [0.338, 2.612, 17.138], [2.482, 0.994, 20.411], [8.305, 4.439, 16.976], [7.812, 9.644, 17.529], [7.904, 4.328, 23.9], [3.562, 0.773, 18.694], [6.434, 0.954, 22.488], [9.071, 4.103, 18.856], [8.542, 1.914, 19.971], [6.665, 2.767, 24.383], [9.296, 6.061, 23.912], [3.821, 0.956, 22.539], [4.022, 6.043, 24.424], [4.196, 3.055, 14.942], [2.697, 1.151, 24.186], [2.387, 4.097, 14.85], [4.789, 6.128, 20.695], [0.765, 6.035, 13.958], [7.914, 4.999, 14.876], [3.392, 2.774, 20.223], [8.483, 0.16, 15.301], [2.683, 6.933, 19.155], [5.393, 2.255, 16.362], [10.106, 5.142, 16.494], [0.98, 7.933, 19.649], [9.325, 6.344, 14.206], [10.206, 6.459, 20.591], [4.524, 7.804, 15.615], [10.072, 1.698, 15.193], [2.011, 0.769, 17.128], [9.172, 8.886, 16.479], [6.892, 0.851, 16.508], [8.223, 2.522, 16.251], [7.369, 5.823, 19.796], [6.066, 6.203, 15.006], [10.454, 3.566, 14.169], [3.197, 7.814, 17.238], [4.319, 1.535, 13.675], [1.081, 0.99, 18.962], [7.95, 7.586, 15.158], [1.509, 1.362, 15.098], [1.374, 4.287, 19.022], [4.046, 5.475, 11.743], [5.786, 10.131, 15.403]]}, "structure_after_r2SCAN": {"cell_angstrom": [10.5, 10.5, 30.0], "elements": "O O O Si O O O Si Si Si O O O O Si O O O O O O O O O O Si Si O O O Si Si O Si O O Si O O O Si Si Si O Si O O Si O O O O O O O O Si O Si O O Si Si O Si O Si Si O Si O O O Hf O O Hf O O Hf O O O Hf O O Hf Hf Hf O O Hf Hf O O O Hf Hf O O O O O O O Hf O Hf Hf Hf O O O O O O O Hf O O Hf O O Hf O Hf O O O Hf Hf O Hf O O O O O O O O Hf Hf O O O O O O O O O U Zr O O U Zr U Zr O O U O Zr O O O O O O O", "tags": "1001110110101101100000101001101011100010000010100111001000101100001101112212211111121222211122112122221221111212122211112211211111112121122221211111111111111111111111111111", "positions_angstrom": [[8.161, 9.944, 11.937], [8.244, 7.063, 5.207], [1.873, 1.411, 7.026], [2.474, 5.02, 11.08], [6.786, 6.054, 16.953], [2.143, 6.361, 10.273], [1.326, 9.439, 7.296], [7.52, 6.406, 11.156], [10.005, 2.516, 9.696], [7.905, 9.722, 8.503], [5.477, 10.253, 11.867], [9.821, 8.393, 6.485], [6.778, 7.859, 11.166], [1.421, 4.311, 12.07], [4.308, 3.884, 6.416], [0.314, 10.25, 11.382], [5.106, 3.406, 10.648], [9.495, 9.501, 8.832], [7.973, 9.884, 5.292], [5.726, 4.216, 5.692], [7.394, 2.097, 5.56], [3.8, 10.243, 7.521], [9.584, 1.246, 13.104], [7.485, 3.846, 7.609], [7.746, 5.994, 9.567], [7.238, 3.66, 5.996], [0.405, 1.994, 6.776], [0.98, 1.935, 10.253], [8.713, 6.404, 12.269], [1.698, 5.361, 7.762], [4.149, 9.3, 15.002], [2.68, 9.256, 8.143], [2.691, 3.931, 9.935], [1.609, 0.464, 10.669], [8.982, 1.586, 10.573], [7.784, 0.582, 7.622], [1.443, 4.853, 6.232], [3.001, 4.612, 5.721], [5.195, 4.045, 13.504], [8.394, 4.509, 5.217], [8.338, 4.94, 8.467], [3.43, 1.327, 7.416], [1.965, 6.646, 8.702], [0.536, 7.417, 8.758], [6.766, 9.475, 11.241], [4.382, 4.26, 8.02], [9.36, 4.027, 9.515], [0.031, 8.687, 7.888], [7.431, 8.528, 7.464], [2.216, 9.891, 9.59], [0.472, 2.218, 20.875], [3.644, 9.484, 13.496], [0.649, 3.451, 6.139], [0.347, 5.81, 5.428], [6.881, 9.926, 9.696], [4.195, 2.248, 6.328], [9.213, 5.822, 5.744], [9.158, 5.789, 7.37], [5.188, 4.454, 11.918], [9.852, 1.128, 5.896], [5.731, 7.161, 13.411], [1.043, 4.48, 13.626], [8.248, 0.815, 6.068], [3.086, 7.684, 8.083], [8.273, 8.459, 6.049], [10.147, 2.132, 8.171], [4.1, 0.279, 12.606], [4.079, 3.387, 9.373], [3.798, 1.894, 8.888], [9.384, 0.466, 11.694], [2.885, 0.703, 11.635], [6.528, 5.259, 11.691], [8.767, 0.982, 22.326], [4.844, 9.819, 23.026], [4.741, 4.906, 15.944], [3.57, 2.676, 24.224], [5.043, 6.14, 22.714], [5.087, 9.54, 20.87], [9.048, 7.892, 21.985], [2.634, 4.776, 20.237], [1.659, 6.348, 21.212], [6.223, 3.734, 18.252], [3.761, 4.488, 18.521], [2.463, 7.702, 23.97], [-0.216, 0.044, 16.495], [0.675, 4.352, 22.531], [4.937, 2.606, 22.684], [7.397, 0.94, 23.862], [0.006, 6.349, 22.514], [10.241, 7.978, 15.272], [7.673, 9.351, 20.236], [6.656, 0.504, 20.174], [2.223, 4.355, 23.833], [3.024, 9.657, 24.419], [8.475, 3.767, 21.931], [6.754, 6.96, 21.696], [10.105, 2.551, 22.791], [10.122, 2.603, 19.104], [5.642, 8.088, 23.516], [6.492, 5.927, 24.211], [3.429, 4.26, 22.188], [5.958, 4.325, 22.307], [5.624, 2.481, 20.468], [8.357, 9.461, 23.824], [0.769, 8.297, 23.061], [5.376, 5.672, 18.399], [2.024, 6.106, 16.47], [1.253, 4.334, 16.823], [7.267, 3.709, 20.146], [7.618, 7.561, 23.385], [4.579, 7.631, 18.298], [8.766, 2.61, 24.343], [-0.146, 9.517, 20.371], [1.092, 2.685, 24.396], [1.194, 6.111, 24.275], [0.747, 0.694, 22.855], [2.338, 9.246, 20.298], [8.069, 7.398, 20.152], [2.957, 9.716, 16.061], [1.302, 8.854, 17.802], [9.854, 9.79, 22.262], [3.497, 7.73, 22.312], [9.315, 7.797, 18.386], [4.389, 2.449, 18.368], [5.781, -0.003, 24.602], [3.923, 8.064, 20.265], [2.699, 2.657, 16.853], [5.929, 0.87, 18.367], [-0.013, 2.609, 16.971], [2.122, 0.903, 20.241], [8.049, 4.409, 16.847], [7.552, 9.573, 17.343], [7.529, 4.253, 23.709], [3.259, 0.673, 18.543], [6.06, 0.878, 22.297], [8.776, 4.084, 18.741], [8.209, 1.863, 19.783], [6.291, 2.692, 24.192], [8.922, 5.986, 23.721], [3.447, 0.88, 22.348], [3.648, 5.968, 24.233], [4.027, 3.061, 14.888], [2.322, 1.076, 23.994], [2.205, 3.993, 14.666], [4.423, 6.041, 20.491], [0.702, 6.028, 13.837], [7.654, 4.933, 14.799], [3.021, 2.672, 20.081], [8.236, 0.125, 15.128], [2.312, 6.802, 18.939], [5.097, 2.158, 16.321], [9.838, 5.173, 16.359], [0.667, 7.874, 19.482], [9.258, 6.182, 14.21], [9.84, 6.389, 20.4], [4.252, 7.718, 15.456], [9.77, 1.687, 15.064], [1.755, 0.708, 16.954], [8.949, 8.834, 16.3], [6.617, 0.786, 16.395], [7.936, 2.471, 16.117], [6.984, 5.761, 19.597], [5.877, 6.168, 14.881], [10.183, 3.69, 14.096], [2.864, 7.712, 17.032], [4.242, 1.536, 13.633], [0.782, 0.956, 18.749], [7.811, 7.513, 15.041], [1.199, 1.361, 14.943], [1.054, 4.205, 18.85], [3.845, 5.356, 11.852], [5.523, 10.038, 15.324]]}, "run_times": ["melt and quench of 2 cells with the learned potential PET-MAD, 64 runs (172 atoms): 4,223 to 6,069 s each on 4 vCPUs (AMD EPYC).", "r²SCAN relaxation, 127 runs (172 atoms): 439 to 5,403 s each on 16 vCPUs (AMD EPYC, Intel Xeon).", "HSE06 single point, 4 runs (172 atoms): 706 to 1,193 s each on 16 vCPUs (AMD EPYC, Intel Xeon)."]}